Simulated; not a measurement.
{"film": "amorphous In–Ga–Zn oxide (In:Ga:Zn = 2:1:2)", "defect": "one added H", "method": "Plane-wave PAW DFT in VASP 6.6.1, with the potentials In_d, Ga_d_GW, Zn, O and H, at 450 eV, in a periodic amorphous cell of about 72 metal atoms, made self-consistent at the one k-point (¼, ¼, ¼). Each run begins with a rough one in PBEsol, which in a charged cell gives a BRMIX warning, as it starts from neutral atoms. Every run is a single point at a structure that r²SCAN relaxed in our DFT code, in a cell that a learned potential had quenched. A defect's structure is a minimum from a search about one site. It needn't be the lowest there, nor its charge the stable one. The cell has one defect for about 100 O, and a uniform background cancels any charge. Its O are matched to the perfect film's by the least movement, which also names any vacant site, and a distance from the defect is from the nearest of that site and its H. The O K edge is the absorption of X-rays by one O's 1s electron, in the dipole approximation, as the mean of three polarisations. The cell is made self-consistent, without spin, with a whole 1s electron or half of one taken from that O and from the cell, in the meta-GGA r²SCAN or LAK. With that density held, the empty levels are found at four special k-points. A line's energy is its level, plus the cost in total energy of the whole hole in the same functional, plus one constant for each method, which puts crystalline ZnO's highest peak at 537.6 eV, the median of seven published spectra, which span 1.1 eV. Lines are Gaussians, 1 eV wide at half height, and there are no vibrations or excitations of a second electron. Everything is for 528 to 548 eV. The edge is where the cross-section first reaches 0.25 Mb, the mean energy is weighted by it, and a peak is a maximum that stands out by 3% of the highest. An initial-state shift is the depth of r²SCAN's 1s level with no hole, less the mean in the perfect cell. For that, the levels of the half of the atoms that lie furthest from the defect are aligned with the perfect cell's. The O is the hydroxyl's, or at a vacancy the one within 4 Å whose level the vacancy changes most, up or down. It's compared with the O at the same site of the perfect film. A film's spectrum would be the mean over all its O. The initial-state shifts aren't corrected for the charged defect's periodic images or background. In, Ga and Zn count as bonded to O within 2.65, 2.35 and 2.5 Å, and to H within 2.45, 2.2 and 2.25, and H to O within 1.3.", "film's_making": "The film is modelled by 7 cubic, periodic and stoichiometric cells of 161 atoms, with no surface and no hydrogen of their own. A learned potential cooled each from a melt, at 10 K/ps from 1,900 to 700 K, at no pressure. 1 more of this film's cells was dropped for beginning to crystallise. r²SCAN relaxed the cells to zero pressure, though a cube keeps a shear stress of about 1 GPa, and aged them: it put a vacancy (neutral, and +2) or a proton at each O, or a hydride beside each metal atom, relaxed, undid that and relaxed again, and kept any form that was over 0.04 eV lower with no O–O or metal–metal bond. A wider search can still find lower ones. A sputtered or ALD film isn't made so, and its structure may differ.", "known_errors": "At three sites in r²SCAN with a whole hole, a 3×3×3 mesh in place of the four k-points changed the cross-section by 1% on average, and moved the edge and peaks by at most 0.1 eV, though a faint peak can come or go. No larger cell was tried, and no second code has repeated a spectrum.", "lab_check": "Six measured peaks of crystalline β-Ga₂O₃, In₂O₃ and Mg(OH)₂ were compared with our nearest ones. On the scale that we had fixed beforehand, from the highest peaks of ZnO and MgO, r²SCAN's with a whole hole were 1.0 eV off on average, or 30% of the peaks' spacing, which misses our bar of 15%. That matched different peaks of MgO, so after seeing the spectra we set the scale here on ZnO alone. On it the miss is 0.5 eV (15%) with a whole hole in either functional, which is no fresh test. Half a hole does as well on the oxides, but gives no separate first peak in the hydroxide. The heights weren't checked, and we found no measured spectrum of a film like these or of a defect.", "series": "O K edges: added H atoms in amorphous In–Ga–Zn oxide (In:Ga:Zn = 2:1:2)", "cell": {"name": "cell 5, site 126", "atoms_with_no_defect": "In28 Ga14 Zn28 O91", "side_Å": 12.76, "film's_density_g/cm³": 6.03}, "charge": "+1", "hydrogen_is": "a hydroxyl", "atoms_within_4_Å_of_the_defect_or_described_below,_by_their_numbers_in_this_cell,_xyz_in_Å": "H 161: 0.00 0.00 0.00; O 126: 0.95 -0.29 -0.17; O 134: -1.63 0.17 -0.08; O 118: 0.11 1.52 1.92; Ga 38: 1.23 -2.10 0.54; Ga 30: -1.85 -1.46 0.81; O 127: -0.29 -1.79 1.72; Zn 52: -1.55 1.87 0.92; In 20: 2.16 1.01 1.22; In 7: 1.13 -0.76 -2.37; Zn 53: -1.84 0.68 -1.94; O 91: -0.42 0.44 -3.17; O 133: 1.94 2.68 0.03; O 79: 2.32 -2.18 -1.26; O 140: 2.40 1.02 -2.40; O 147: -2.23 -2.72 -0.51; Zn 45: 0.06 -1.02 3.48; O 148: 0.44 -3.67 0.00; O 151: 1.87 -0.11 3.21; O 85: 2.72 -2.13 1.61; O 111: -0.18 -2.51 -2.87", "about_this_form": ["The film doesn't go back once this defect is undone, so its changes include a lasting rearrangement."], "O": "atom 126", "is": "a hydroxyl's O", "neighbours_(and_how_many_O_each_metal_has)": "Ga at 1.96 Å (5 O), In at 2.26 Å (6 O), In at 2.26 Å (6 O); H at 1.004 Å", "from_the_defect_Å": 1.0, "in_the_perfect_film": "Ga at 1.86 Å (5 O), In at 2.13 Å (5 O), In at 2.17 Å (6 O)", "moved_from_there_Å": 0.09, "initial-state_shift_in_r²SCAN_eV": 1.06, "of_which_the_change_from_the_perfect_film_eV": 1.32, "absorption_in_the_perfect_film": {"cross-section_in_Mb_at_every_0.5_eV_from_528_eV": {"r²SCAN, whole hole": "0.00 0.00 0.00 0.00 0.01 0.03 0.11 0.30 0.58 0.84 0.95 0.91 0.82 0.73 0.69 0.68 0.60 0.48 0.44 0.54 0.68 0.72 0.68 0.63 0.59 0.60 0.57 0.53 0.48 0.39 0.34 0.32 0.31 0.32 0.32 0.34 0.35 0.37 0.37 0.39 0.42", "r²SCAN, half a hole": "0.00 0.00 0.00 0.01 0.02 0.07 0.16 0.30 0.53 0.85 0.95 0.89 0.83 0.81 0.88 0.89 0.75 0.59 0.55 0.66 0.78 0.84 0.82 0.75 0.74 0.76 0.73 0.65 0.55 0.48 0.43 0.40 0.38 0.38 0.38 0.40 0.40 0.40 0.42 0.44 0.44", "LAK, whole hole": "0.00 0.00 0.00 0.00 0.01 0.03 0.11 0.31 0.59 0.84 0.92 0.87 0.80 0.72 0.67 0.66 0.59 0.47 0.44 0.55 0.67 0.68 0.65 0.60 0.57 0.58 0.55 0.51 0.46 0.38 0.34 0.32 0.31 0.31 0.32 0.33 0.35 0.37 0.37 0.39 0.41"}, "peaks_in_eV_(and_Mb)": {"r²SCAN, whole hole": "533.0 (0.95), 538.4 (0.72)", "r²SCAN, half a hole": "532.9 (0.96), 535.3 (0.90), 538.6 (0.84)", "LAK, whole hole": "532.9 (0.92), 538.3 (0.69)"}, "edge_eV": {"r²SCAN, whole hole": 531.4, "r²SCAN, half a hole": 531.34, "LAK, whole hole": 531.38}, "mean_energy_eV": {"r²SCAN, whole hole": 538.4, "r²SCAN, half a hole": 538.55, "LAK, whole hole": 538.39}}, "absorption_with_the_defect": {"cross-section_in_Mb_at_every_0.5_eV_from_528_eV": {"r²SCAN, whole hole": "0.00 0.00 0.00 0.00 0.00 0.00 0.00 0.00 0.00 0.02 0.07 0.21 0.46 0.73 0.84 0.85 0.78 0.65 0.66 0.80 0.85 0.96 1.39 1.59 1.31 0.98 0.84 0.71 0.56 0.49 0.44 0.38 0.36 0.33 0.31 0.28 0.28 0.30 0.33 0.33 0.34", "r²SCAN, half a hole": "0.00 0.00 0.00 0.00 0.00 0.00 0.00 0.00 0.02 0.05 0.11 0.22 0.45 0.69 0.72 0.73 0.74 0.71 0.76 0.77 0.61 0.52 0.67 1.01 1.41 1.65 1.59 1.27 1.03 0.82 0.65 0.56 0.51 0.48 0.42 0.37 0.37 0.39 0.38 0.38 0.39", "LAK, whole hole": "0.00 0.00 0.00 0.00 0.00 0.00 0.00 0.00 0.00 0.02 0.06 0.18 0.40 0.68 0.83 0.84 0.81 0.69 0.66 0.79 0.87 0.95 1.32 1.53 1.28 0.95 0.81 0.71 0.56 0.48 0.43 0.38 0.35 0.33 0.31 0.29 0.27 0.29 0.32 0.33 0.33"}, "peaks_in_eV_(and_Mb)": {"r²SCAN, whole hole": "535.2 (0.85), 539.4 (1.59)", "r²SCAN, half a hole": "537.3 (0.79), 540.6 (1.67)", "LAK, whole hole": "535.5 (0.84), 539.4 (1.54)"}, "edge_eV": {"r²SCAN, whole hole": 533.59, "r²SCAN, half a hole": 533.58, "LAK, whole hole": 533.69}, "mean_energy_eV": {"r²SCAN, whole hole": 539.57, "r²SCAN, half a hole": 540.17, "LAK, whole hole": 539.59}}, "change_from_the_perfect_film_eV": {"edge": {"r²SCAN, whole hole": 2.19, "r²SCAN, half a hole": 2.24, "LAK, whole hole": 2.31}, "mean energy": {"r²SCAN, whole hole": 1.18, "r²SCAN, half a hole": 1.62, "LAK, whole hole": 1.21}}, "run_times": ["r²SCAN ground state, with core levels and field gradients, in VASP, 2 runs (161 to 162 atoms): 564 to 925 s each on 16 vCPUs (AMD EPYC, Intel Xeon).", "r²SCAN single point with a core hole, and its absorption at that density, in VASP, 2 runs (161 to 162 atoms): 2,151 to 2,610 s each on 16 vCPUs (Intel Xeon).", "r²SCAN single point with half a core hole, and its absorption at that density, in VASP, 2 runs (161 to 162 atoms): 1,897 to 3,494 s each on 16 vCPUs (AMD EPYC, Intel Xeon).", "LAK single point with a core hole, and its absorption at that density, in VASP, 2 runs (161 to 162 atoms): 2,687 to 2,800 s each on 16 vCPUs (AMD EPYC).", "LAK ground state, with core levels and field gradients, in VASP, 2 runs (161 to 162 atoms): 592 to 660 s each on 16 vCPUs (Intel Xeon)."]}